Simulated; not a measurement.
{"formula": "La2Mg3Ni2In", "space_group": "Cm", "property": "optical response and colour of a metal", "method": {"name": "r²SCAN", "program": "dft", "known_error": "In our tests on 21 metals, its reflectance near 633 nm missed the measured one by 4 percentage points in the median, but by 19 to 28 in copper, TiN and AuAl₂, and in an earlier test by 38 in VN."}, "notes": ["The spectrum is that of independent particles, without local fields or spin–orbit coupling. The free electrons' damping isn't calculated, but taken as 0.1 eV. The transitions between bands are smeared by 0.1 eV, and their lifetimes, which would smooth peaks and dips, are left out.", "A reflectance is a flat surface's at normal incidence, and the colour is that of its mirror reflection in daylight. They and ε are means over polarisations. The film is free-standing and has that mean ε, and the sunlight is AM1.5G. The sphere is far smaller than the wavelength, and a value for a range is a mean over photon energy.", "r²SCAN misplaces the f levels of La, so the transitions from or to them are unreliable.", "The lowest plasmon is taken as the first energy at which ε₁ rises through zero with an ε₂ under 2, or under 5 if that zero is sharp. The strongest peak of energy loss can lie far higher. Over 8 eV ε₁ often grazes zero, so the plasmon can be many eV wide, and another zero could have counted. Its energy hasn't been tested against measurement."], "structure": {"cell": {"a": 9.91, "b": 4.484, "c": 7.981, "beta": 90.03}, "sites": [["La", "2a", 0, 0, 0], ["La", "2a", 0.0997, 0, 0.4988], ["Mg", "2a", 0.3891, 0, 0.6936], ["Mg", "2a", 0.3904, 0, 0.3008], ["Mg", "2a", 0.7092, 0, 0.193], ["Ni", "2a", 0.2604, 0, 0.9948], ["Ni", "2a", 0.836, 0, 0.5002], ["In", "2a", 0.7036, 0, 0.7999]], "relaxed_in": "r²SCAN", "starting_structure": "a calculated one from the Open Quantum Materials Database"}, "values": {"unscreened_plasma_energy_of_free_electrons_eV": 2.62, "least_unscreened_plasma_energy_over_polarisations_eV": 1.84, "polarisation_of_plasmon_and_onset": "in the direction in which the crystal conducts best", "lowest_plasmon_eV": 11.75, "interband_onset_eV": null, "reflectance_percent": {"450 nm": 58, "550 nm": 59, "633 nm": 58, "650 nm": 58}, "permittivity_at_633_nm": {"ε1": -0.02, "ε2": 27}, "interband_ε2": {"0.5 eV": 61, "0.75 eV": 41, "1 eV": 30, "1.25 eV": 23, "1.5 eV": 24, "2 eV": 27, "3 eV": 12, "5 eV": 4.9}, "plasmonic_quality_−ε1/ε2_at_633_nm": 0.0, "colour_CIELAB": {"L*": 81, "a*": -1, "b*": 1, "C*": 1}, "sunlight_absorbed_by_an_opaque_piece_percent": 42, "daylight_through_a_10_nm_film_percent": 19, "width_of_hyperbolic_range_eV": 0.0, "absorption_of_a_small_sphere_in_water_um2_per_um3": {"400 to 700 nm": 16, "700 to 1350 nm": 5.2}, "mean_interband_ε2_from_800_to_2500_nm": 33}, "ground_state": {"method": "r²SCAN", "program": "dft", "energy_above_hull_meV_per_atom": 10, "magnetic_order": "none"}, "notes_on_the_results": {"notes": ["The free electrons' plasma energy is 2.62 eV (3.4 along b, 2.4 at 4° from c and 1.8 nearly perpendicular to the bc plane). The plasmon is given for light polarised in the direction in which the crystal conducts best. With the transitions between bands, the lowest plasmon lies at 11.75 eV, where that polarisation's ε₁ rises through zero and ε₂, with the free electrons' part, is 0.48.", "For light polarised in the direction in which the crystal conducts best, the ε₂ of the transitions between bands is already over 1 at 0.3 eV, the lowest energy that is looked at, so no onset is given. A clear window, in which it stays under 1 just above the plasmon, is looked for only where the plasmon lies under 5 eV.", "At 633 nm, by axis, ε is −3.1 + 19i along b, 0.06 + 39i at 7° from a and 3.0 + 24i nearly perpendicular to the ab plane. Depending on the polarisation, the reflectance runs from 55 to 64%, a contrast of 9 points.", "The absorption of a small sphere of it in water has no strong, clear peak between 0.5 and 5 eV, but rises to 105 μm² per μm³ by 5 eV. The sphere's plasmon needs ε₁ near −3.5 and a small ε₂.", "From 0.3 eV, the lowest energy that is looked at, to 2.05 eV, ε₁ is negative for one polarisation and positive for another. But to count as hyperbolic it has to be larger in size than ε₂ in both, and no such range is 0.05 eV wide. Within that stretch it comes nearest at 0.58 eV, where ε is −21 + 53i at 8° from c and 18 + 45i nearly perpendicular to the bc plane."]}, "run_times": {"this_property": ["r²SCAN single point with independent-particle optics (8 atoms, 360 k-points, 85 empty bands, k·p interpolation between the k-points): 28 min on 16 vCPUs (AMD EPYC)."]}}